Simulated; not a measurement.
{"formula": "AgBF4", "space_group": "Pnma", "property": "surface energy and band edges", "of": {"face": "(0 0 1)", "termination": "F, with F at 0.21 Å and Ag at 0.77 Å beneath it as cut"}, "method": {"name": "r²SCAN on a slab, with HSE06 for the band edges that are marked so", "program": "dft", "known_error": "In our tests on ten faces, ionisation energies were on average 0.4 eV off in HSE06 and 0.8 in r²SCAN, and up to 1.1 and 1.7 too low (MgO), and seven faces' affinities 0.3 and 0.4 eV off on average, and up to 0.9 and 1.2; the surface energy is untested."}, "notes": ["The cut breaks 19.0 Ag–F (2.53 to 2.80 Å) bonds per nm², for the two new faces together.", "The slab is bare and stoichiometric. A learned potential (PET-OMat) chose its cut and starting positions, from which r²SCAN relaxed it, with its middle held. A reconstruction may have been missed.", "The remaining notes are on the crystal's structure and ground state.", "r²SCAN puts Cu's and Ag's filled d levels too high, so such a compound's gap is typically 1 to 2 eV too narrow, and can close."], "structure": {"cell": {"a": 8.016, "b": 5.25, "c": 6.709}, "sites": [["Ag", "4c", 0.1791, 0.25, 0.1675], ["B", "4c", 0.0665, 0.25, 0.6847], ["F", "4c", 0.2008, 0.25, 0.5523], ["F", "4c", 0.4153, 0.25, 0.9164], ["F", "8d", 0.0768, 0.0321, 0.8076]], "relaxed_in": "r²SCAN", "starting_structure": "a measured one from the Crystallography Open Database", "slab": {"atoms": 72, "thickness_A": 20.1, "surface_cell": {"a": 5.25, "b": 8.02, "gamma": 90.0}}}, "values": {"surface_energy_J_per_m2": 0.21, "ionisation_energy_eV": 7.77, "electron_affinity_eV": 4.07, "ionisation_energy_hse06_eV": 8.93, "electron_affinity_hse06_eV": 3.58, "gap_at_face_eV": 3.7, "tensile_surface_stress_averaged_over_directions_N_per_m": 0.7, "outer_atoms_move_out_from_slab_middle_A": {"F": -0.02}}, "ground_state": {"method": "r²SCAN", "program": "dft", "energy_above_hull_meV_per_atom": 0, "magnetic_order": "none"}, "run_times": {"this_property": ["The learned potential PET-OMat, first guess at the structure, which DFT may not use (24 atoms): 10 s on 4 vCPUs (AMD EPYC).", "The learned potential PET-OMat, screening and relaxations of candidate slabs, 3 runs (at most 128 atoms): from 3.6 min (1 face) to 14 min (12 faces) on 16 vCPUs (AMD EPYC), summing to 23 min.", "r²SCAN relaxation in a fixed cell, 8 runs (cell with vacuum): from 20 s (48 atoms, 8 k-points, 5 steps) to 1.7 min (144 atoms, 6 k-points, 8 steps) on 16 vCPUs, summing to 8.1 min.", "r²SCAN single point, 11 runs (cell with vacuum): from 11 s (48 atoms, 6 k-points) to 55 s (144 atoms, 6 k-points) on 16 vCPUs (AMD EPYC), summing to 4.3 min.", "r²SCAN single point, 4 runs: from 10 s (24 atoms, 36 k-points) to 22 s (48 atoms, 6 k-points, cell with vacuum) on 4 vCPUs (AMD EPYC), summing to 59 s.", "r²SCAN single point with band energies, 4 runs (cell with vacuum): from 40 s (72 atoms, 12 k-points, bands at 22 k-points) to 2.0 min (144 atoms, 6 k-points, bands at 14 k-points) on 16 vCPUs (AMD EPYC), summing to 5.0 min.", "r²SCAN single point with band energies, 2 runs (24 atoms, bands at 1 k-point): 9 s (24 k-points) and 10 s (36 k-points) on 4 vCPUs (AMD EPYC).", "HSE06 single point, 5 runs: from 14 s (24 atoms, 24 k-points) to 87 s (48 atoms, 6 k-points, cell with vacuum) on 16 vCPUs, summing to 5.0 min.", "Together these used 12 vCPU-hours.", "These runs were for 4 cuts of its faces together."]}}